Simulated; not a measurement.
{"formula": "Y", "space_group": "R-3m", "property": "a calculation that gave no result", "of": {"calculation": "magnetocrystalline anisotropy", "settings": {"functional": "r2SCAN", "self-consistent": false}}, "method": {"name": "magnetocrystalline anisotropy, for the crystal as relaxed in r²SCAN", "program": "dft"}, "notes": ["The remaining notes are on the crystal's structure and ground state.", "r²SCAN can give a metal moments that are too large, or that the real one lacks, and can choose the wrong order."], "structure": {"cell": {"a": 3.636, "c": 26.3}, "sites": [["Y", "3a", 0, 0, 0], ["Y", "6c", 0, 0, 0.2225]], "relaxed_in": "r²SCAN", "starting_structure": "a calculated one from the Alexandria database"}, "ground_state": {"method": "r²SCAN", "program": "dft", "energy_above_hull_meV_per_atom": 4, "magnetic_order": "antiferromagnetic"}, "notes_on_the_results": {"notes": ["The anisotropy is not settled, since the spins' response to spin–orbit coupling could not be solved.", "The remaining notes are on the crystal's structure and ground state.", "r²SCAN puts another form of this element lower, and its energy above the hull is measured from that."]}, "run_times": {"this_calculation": ["r²SCAN single point with force-theorem magnetic anisotropy, stopped by an error (3 atoms, 432 k-points, spin-polarised): 18 s on 16 vCPUs (AMD EPYC)."]}}